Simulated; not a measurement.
{"material": "Si₀.₃₄₃₇₅Ge₀.₆₅₆₂₅/Si₀.₅₉₃₇₅Ge₀.₄₀₆₂₅ on Si₀.₅Ge₀.₅(110)", "family": "junctions of silicon, germanium and tin", "design": {"substrate": "Si0.5Ge0.5", "face": "110", "first": "Si0.34375Ge0.65625", "second": "Si0.59375Ge0.40625"}, "junction": "Si₀.₃₄₃₇₅Ge₀.₆₅₆₂₅/Si₀.₅₉₃₇₅Ge₀.₄₀₆₂₅ on Si₀.₅Ge₀.₅(110)", "substrate": "Si0.5Ge0.5", "face": "110", "method": "VASP. Each layer is strained to the substrate's lattice and relaxed in r²SCAN+rVV10. Its band edges are HSE06's, plus the shift that spin–orbit coupling gives the valence edge in r²SCAN. A superlattice of the two, relaxed in r²SCAN, lines them up. An alloy's conduction edge is the centre of its lowest unfolded valley. Its valence edge comes from the centre of its cell's three top levels, split again by the standard three-band formula, with its parents' calculated splitting under this strain and the cell's own strength of spin–orbit coupling.", "check_against_measurements": {"summary": "Against 19 measured junctions on (001), the barrier for holes missed by 0.10 eV on average, which passed narrowly. Most were measured by only one laboratory each, 17 have pure silicon as one side, and only three differ in tin, by up to 10%. The four barriers for electrons all join silicon to alloys with at most 35% germanium, so those in germanium-rich or tin alloys are unchecked, as are junctions of germanium with its tin alloys, the (110) face and the gaps.", "properties": {"barrier for holes": {"bar": "met", "least_change_taken_as_resolved": "0.2 eV"}, "barrier for electrons": {"bar": "missed, with only four measured junctions against the six needed, though those were 0.05 eV off on average", "least_change_taken_as_resolved": "0.2 eV"}}}, "limits": "The atoms are at rest and the interfaces abrupt. Each layer is taken as coherent and uniform, whether or not it could be grown so. This method's gaps are mostly too small, by up to about 0.3 eV in cubic III–V compounds, 0.5 in cubic II–VI ones and 0.9 in ZnO, so it can close a narrow gap that is really open. Against the centre of the top levels in cells of 256 atoms, in r²SCAN without spin–orbit coupling, an alloy's valence edge was mostly within 0.04 eV, but up to 0.12 too low in alloys of very unlike anions, whose highest, partly localised level lay up to 0.18 above it. The small cell also mixes the valleys, so the conduction edge can lie 0.3 eV above the cell's lowest level, and is then uncertain by about 0.1.", "definition": "A barrier is the step in energy that a carrier meets in passing from the first layer into the second, as the mean of the superlattice's two interfaces. For electrons it is the second layer's conduction edge less the first's, and for holes the first layer's valence edge less the second's.", "barriers_eV": {"HSE06": {"electrons": -0.11, "holes": 0.206}, "HSE06 with spin–orbit coupling": {"electrons": -0.11, "holes": 0.232}}, "alignment_as_calculated": "of type II, with electrons in the second layer and holes in the first, whose edges lie 0.77 eV apart, though its smaller barrier is near enough to zero for the method's error to change the type", "first_layer": {"material": "Si0.34375Ge0.65625", "cell": "one special quasirandom structure of 32 atoms", "unstrained_a_by_Vegards_law_A": 5.575, "mean_strain_in_plane_percent": -0.61, "strain_along_growth_axis_percent": 0.08, "mean_tensile_stress_in_plane_GPa": -1.0, "mean_bond_lengths_A": {"Ge–Ge": 2.431, "Si–Ge": 2.394, "Si–Si": 2.355}, "band_gap_eV": {"HSE06": 0.945, "HSE06 with spin–orbit coupling": 0.88}, "HSE06_valleys_above_conduction_edge_eV": {"Δ": [0.07, 0.07, 0.0], "X": [0.18, 0.17, 0.1], "L": [0.36, 0.34, 0.24, 0.27], "Γ": [1.12]}, "splitting_of_top_two_valence_bands_from_its_parents_under_this_strain_eV": 0.049, "small_cells_own_highest_level_above_the_valence_edge_eV": -0.01, "structure_before_relaxing": {"cell_A": [[7.836, 0.0, 0.0], [0.0, 11.082, 0.0], [0.0, 0.0, 7.913]], "symbols": ["Ge", "Ge", "Ge", "Si", "Ge", "Ge", "Ge", "Ge", "Si", "Ge", "Ge", "Ge", "Si", "Si", "Ge", "Ge", "Ge", "Ge", "Si", "Ge", "Ge", "Si", "Si", "Ge", "Si", "Si", "Si", "Ge", "Ge", "Ge", "Si", "Ge"], "positions_A": [[0.0, 0.0, 0.989], [0.0, 1.385, 2.967], [1.959, 2.77, 2.967], [1.959, 4.156, 0.989], [0.0, 0.0, 4.946], [0.0, 1.385, 6.924], [1.959, 2.77, 6.924], [1.959, 4.156, 4.946], [0.0, 5.541, 0.989], [0.0, 6.926, 2.967], [1.959, 8.312, 2.967], [1.959, 9.697, 0.989], [0.0, 5.541, 4.946], [0.0, 6.926, 6.924], [1.959, 8.312, 6.924], [1.959, 9.697, 4.946], [3.918, 0.0, 0.989], [3.918, 1.385, 2.967], [5.877, 2.77, 2.967], [5.877, 4.156, 0.989], [3.918, 0.0, 4.946], [3.918, 1.385, 6.924], [5.877, 2.77, 6.924], [5.877, 4.156, 4.946], [3.918, 5.541, 0.989], [3.918, 6.926, 2.967], [5.877, 8.312, 2.967], [5.877, 9.697, 0.989], [3.918, 5.541, 4.946], [3.918, 6.926, 6.924], [5.877, 8.312, 6.924], [5.877, 9.697, 4.946]]}, "structure_after_relaxing": {"cell_A": [[7.836, 0.0, 0.0], [0.0, 11.082, 0.0], [0.0, 0.0, 7.89]], "symbols": ["Ge", "Ge", "Ge", "Si", "Ge", "Ge", "Ge", "Ge", "Si", "Ge", "Ge", "Ge", "Si", "Si", "Ge", "Ge", "Ge", "Ge", "Si", "Ge", "Ge", "Si", "Si", "Ge", "Si", "Si", "Si", "Ge", "Ge", "Ge", "Si", "Ge"], "positions_A": [[-0.017, -0.004, 0.989], [-0.029, 1.411, 2.952], [1.951, 2.82, 2.929], [1.961, 4.215, 0.982], [-0.013, 0.001, 4.928], [-0.027, 1.411, 6.911], [1.987, 2.798, 6.935], [1.936, 4.194, 4.937], [0.008, 5.537, 0.959], [-0.026, 6.889, 2.955], [1.986, 8.281, 2.955], [1.961, 9.696, 0.982], [-0.016, 5.557, 4.96], [-0.028, 6.889, 6.909], [1.928, 8.274, 6.907], [1.965, 9.69, 4.935], [3.937, 0.02, 0.955], [3.944, 1.417, 2.956], [5.883, 2.798, 2.955], [5.873, 4.159, 0.984], [3.933, 0.026, 4.963], [3.945, 1.417, 6.908], [5.852, 2.777, 6.91], [5.9, 4.136, 4.936], [3.908, 5.543, 1.01], [3.945, 6.912, 2.928], [5.854, 8.273, 2.951], [5.877, 9.635, 0.982], [3.934, 5.565, 4.905], [3.944, 6.911, 6.935], [5.904, 8.268, 6.911], [5.872, 9.63, 4.934]]}}, "second_layer": {"material": "Si0.59375Ge0.40625", "cell": "one special quasirandom structure of 32 atoms", "unstrained_a_by_Vegards_law_A": 5.521, "mean_strain_in_plane_percent": 0.36, "strain_along_growth_axis_percent": -0.34, "mean_tensile_stress_in_plane_GPa": 1.1, "mean_bond_lengths_A": {"Ge–Ge": 2.438, "Si–Ge": 2.401, "Si–Si": 2.363}, "band_gap_eV": {"HSE06": 1.041, "HSE06 with spin–orbit coupling": 1.002}, "HSE06_valleys_above_conduction_edge_eV": {"Δ": [0.0, 0.0, 0.0], "X": [0.12, 0.11, 0.08], "L": [0.48, 0.47, 0.57, 0.55], "Γ": [1.65]}, "splitting_of_top_two_valence_bands_from_its_parents_under_this_strain_eV": 0.032, "small_cells_own_highest_level_above_the_valence_edge_eV": 0.006, "structure_before_relaxing": {"cell_A": [[7.836, 0.0, 0.0], [0.0, 11.082, 0.0], [0.0, 0.0, 7.791]], "symbols": ["Ge", "Si", "Si", "Si", "Ge", "Si", "Ge", "Si", "Ge", "Ge", "Si", "Si", "Si", "Ge", "Ge", "Ge", "Ge", "Si", "Si", "Si", "Si", "Si", "Si", "Ge", "Si", "Si", "Si", "Ge", "Si", "Ge", "Ge", "Si"], "positions_A": [[0.0, 0.0, 0.974], [0.0, 1.385, 2.922], [1.959, 2.77, 2.922], [1.959, 4.156, 0.974], [0.0, 0.0, 4.869], [0.0, 1.385, 6.817], [1.959, 2.77, 6.817], [1.959, 4.156, 4.869], [0.0, 5.541, 0.974], [0.0, 6.926, 2.922], [1.959, 8.312, 2.922], [1.959, 9.697, 0.974], [0.0, 5.541, 4.869], [0.0, 6.926, 6.817], [1.959, 8.312, 6.817], [1.959, 9.697, 4.869], [3.918, 0.0, 0.974], [3.918, 1.385, 2.922], [5.877, 2.77, 2.922], [5.877, 4.156, 0.974], [3.918, 0.0, 4.869], [3.918, 1.385, 6.817], [5.877, 2.77, 6.817], [5.877, 4.156, 4.869], [3.918, 5.541, 0.974], [3.918, 6.926, 2.922], [5.877, 8.312, 2.922], [5.877, 9.697, 0.974], [3.918, 5.541, 4.869], [3.918, 6.926, 6.817], [5.877, 8.312, 6.817], [5.877, 9.697, 4.869]]}, "structure_after_relaxing": {"cell_A": [[7.836, 0.0, 0.0], [0.0, 11.082, 0.0], [0.0, 0.0, 7.781]], "symbols": ["Ge", "Si", "Si", "Si", "Ge", "Si", "Ge", "Si", "Ge", "Ge", "Si", "Si", "Si", "Ge", "Ge", "Ge", "Ge", "Si", "Si", "Si", "Si", "Si", "Si", "Ge", "Si", "Si", "Si", "Ge", "Si", "Ge", "Ge", "Si"], "positions_A": [[0.027, 0.023, 0.988], [0.003, 1.444, 2.914], [1.967, 2.774, 2.929], [1.991, 4.141, 1.005], [-0.031, 0.03, 4.848], [-0.02, 1.412, 6.812], [1.971, 2.779, 6.797], [1.963, 4.17, 4.83], [-0.007, 5.484, 0.987], [0.0, 6.949, 2.944], [1.991, 8.306, 2.898], [1.964, 9.695, 1.003], [0.025, 5.51, 4.849], [0.004, 6.896, 6.783], [1.968, 8.326, 6.831], [1.993, 9.724, 4.833], [3.893, 0.029, 0.984], [3.917, 1.418, 2.942], [5.871, 2.753, 2.898], [5.844, 4.12, 0.982], [3.947, 0.035, 4.851], [3.94, 1.387, 6.784], [5.867, 2.758, 6.829], [5.874, 4.149, 4.855], [3.924, 5.506, 1.01], [3.917, 6.919, 2.915], [5.844, 8.299, 2.95], [5.873, 9.688, 1.006], [3.893, 5.529, 4.827], [3.913, 6.866, 6.812], [5.867, 8.318, 6.774], [5.843, 9.716, 4.829]]}}, "superlattice_before_relaxing": {"cell_A": [[7.836, 0.0, 0.0], [0.0, 11.082, 0.0], [0.0, 0.0, 31.343]], "symbols": ["Ge", "Ge", "Ge", "Si", "Ge", "Ge", "Ge", "Ge", "Si", "Ge", "Ge", "Ge", "Si", "Si", "Ge", "Ge", "Ge", "Ge", "Si", "Ge", "Ge", "Si", "Si", "Ge", "Si", "Si", "Si", "Ge", "Ge", "Ge", "Si", "Ge", "Ge", "Ge", "Ge", "Si", "Ge", "Ge", "Ge", "Ge", "Si", "Ge", "Ge", "Ge", "Si", "Si", "Ge", "Ge", "Ge", "Ge", "Si", "Ge", "Ge", "Si", "Si", "Ge", "Si", "Si", "Si", "Ge", "Ge", "Ge", "Si", "Ge", "Ge", "Si", "Si", "Si", "Ge", "Si", "Ge", "Si", "Ge", "Ge", "Si", "Si", "Si", "Ge", "Ge", "Ge", "Ge", "Si", "Si", "Si", "Si", "Si", "Si", "Ge", "Si", "Si", "Si", "Ge", "Si", "Ge", "Ge", "Si", "Ge", "Si", "Si", "Si", "Ge", "Si", "Ge", "Si", "Ge", "Ge", "Si", "Si", "Si", "Ge", "Ge", "Ge", "Ge", "Si", "Si", "Si", "Si", "Si", "Si", "Ge", "Si", "Si", "Si", "Ge", "Si", "Ge", "Ge", "Si"], "positions_A": [[7.819, 11.078, 0.989], [7.808, 1.411, 2.952], [1.951, 2.82, 2.929], [1.961, 4.215, 0.982], [7.823, 0.001, 4.928], [7.809, 1.411, 6.911], [1.987, 2.798, 6.935], [1.936, 4.194, 4.937], [0.008, 5.537, 0.959], [7.81, 6.889, 2.955], [1.986, 8.281, 2.955], [1.961, 9.696, 0.982], [7.82, 5.557, 4.96], [7.809, 6.889, 6.909], [1.928, 8.274, 6.907], [1.965, 9.69, 4.935], [3.937, 0.02, 0.955], [3.944, 1.417, 2.956], [5.883, 2.798, 2.955], [5.873, 4.159, 0.984], [3.933, 0.026, 4.963], [3.945, 1.417, 6.908], [5.852, 2.777, 6.91], [5.9, 4.136, 4.936], [3.908, 5.543, 1.01], [3.945, 6.912, 2.928], [5.854, 8.273, 2.951], [5.877, 9.635, 0.982], [3.934, 5.565, 4.905], [3.944, 6.911, 6.935], [5.904, 8.268, 6.911], [5.872, 9.63, 4.934], [7.819, 11.078, 8.88], [7.808, 1.411, 10.842], [1.951, 2.82, 10.819], [1.961, 4.215, 8.873], [7.823, 0.001, 12.818], [7.809, 1.411, 14.802], [1.987, 2.798, 14.826], [1.936, 4.194, 12.827], [0.008, 5.537, 8.85], [7.81, 6.889, 10.846], [1.986, 8.281, 10.845], [1.961, 9.696, 8.872], [7.82, 5.557, 12.85], [7.809, 6.889, 14.799], [1.928, 8.274, 14.798], [1.965, 9.69, 12.825], [3.937, 0.02, 8.846], [3.944, 1.417, 10.846], [5.883, 2.798, 10.845], [5.873, 4.159, 8.874], [3.933, 0.026, 12.853], [3.945, 1.417, 14.799], [5.852, 2.777, 14.8], [5.9, 4.136, 12.827], [3.908, 5.543, 8.901], [3.945, 6.912, 10.819], [5.854, 8.273, 10.841], [5.877, 9.635, 8.873], [3.934, 5.565, 12.796], [3.944, 6.911, 14.825], [5.904, 8.268, 14.802], [5.872, 9.63, 12.825], [0.027, 0.023, 16.769], [0.003, 1.444, 18.695], [1.967, 2.774, 18.71], [1.991, 4.141, 16.786], [7.805, 0.03, 20.629], [7.816, 1.412, 22.593], [1.971, 2.779, 22.578], [1.963, 4.17, 20.61], [7.829, 5.484, 16.768], [0.0, 6.949, 18.725], [1.991, 8.306, 18.679], [1.964, 9.695, 16.784], [0.025, 5.51, 20.63], [0.004, 6.896, 22.564], [1.968, 8.326, 22.612], [1.993, 9.724, 20.614], [3.893, 0.029, 16.765], [3.917, 1.418, 18.723], [5.871, 2.753, 18.679], [5.844, 4.12, 16.763], [3.947, 0.035, 20.632], [3.94, 1.387, 22.565], [5.867, 2.758, 22.61], [5.874, 4.149, 20.636], [3.924, 5.506, 16.791], [3.917, 6.919, 18.696], [5.844, 8.299, 18.731], [5.873, 9.688, 16.787], [3.893, 5.529, 20.608], [3.913, 6.866, 22.593], [5.867, 8.318, 22.555], [5.843, 9.716, 20.61], [0.027, 0.023, 24.55], [0.003, 1.444, 26.476], [1.967, 2.774, 26.491], [1.991, 4.141, 24.567], [7.805, 0.03, 28.41], [7.816, 1.412, 30.374], [1.971, 2.779, 30.358], [1.963, 4.17, 28.391], [7.829, 5.484, 24.549], [0.0, 6.949, 26.506], [1.991, 8.306, 26.46], [1.964, 9.695, 24.565], [0.025, 5.51, 28.41], [0.004, 6.896, 30.344], [1.968, 8.326, 30.393], [1.993, 9.724, 28.395], [3.893, 0.029, 24.546], [3.917, 1.418, 26.504], [5.871, 2.753, 26.46], [5.844, 4.12, 24.544], [3.947, 0.035, 28.413], [3.94, 1.387, 30.346], [5.867, 2.758, 30.391], [5.874, 4.149, 28.417], [3.924, 5.506, 24.572], [3.917, 6.919, 26.477], [5.844, 8.299, 26.512], [5.873, 9.688, 24.568], [3.893, 5.529, 28.389], [3.913, 6.866, 30.374], [5.867, 8.318, 30.336], [5.843, 9.716, 28.391]]}, "superlattice_after_relaxing": {"cell_A": [[7.836, 0.0, 0.0], [0.0, 11.082, 0.0], [0.0, 0.0, 31.343]], "symbols": ["Ge", "Ge", "Ge", "Si", "Ge", "Ge", "Ge", "Ge", "Si", "Ge", "Ge", "Ge", "Si", "Si", "Ge", "Ge", "Ge", "Ge", "Si", "Ge", "Ge", "Si", "Si", "Ge", "Si", "Si", "Si", "Ge", "Ge", "Ge", "Si", "Ge", "Ge", "Ge", "Ge", "Si", "Ge", "Ge", "Ge", "Ge", "Si", "Ge", "Ge", "Ge", "Si", "Si", "Ge", "Ge", "Ge", "Ge", "Si", "Ge", "Ge", "Si", "Si", "Ge", "Si", "Si", "Si", "Ge", "Ge", "Ge", "Si", "Ge", "Ge", "Si", "Si", "Si", "Ge", "Si", "Ge", "Si", "Ge", "Ge", "Si", "Si", "Si", "Ge", "Ge", "Ge", "Ge", "Si", "Si", "Si", "Si", "Si", "Si", "Ge", "Si", "Si", "Si", "Ge", "Si", "Ge", "Ge", "Si", "Ge", "Si", "Si", "Si", "Ge", "Si", "Ge", "Si", "Ge", "Ge", "Si", "Si", "Si", "Ge", "Ge", "Ge", "Ge", "Si", "Si", "Si", "Si", "Si", "Si", "Ge", "Si", "Si", "Si", "Ge", "Si", "Ge", "Ge", "Si"], "positions_A": [[7.821, 11.112, 0.948], [7.808, 1.411, 2.943], [1.951, 2.82, 2.935], [1.964, 4.194, 0.977], [7.822, -0.0, 4.923], [7.809, 1.413, 6.91], [1.988, 2.801, 6.937], [1.935, 4.201, 4.939], [0.012, 5.515, 1.0], [7.809, 6.89, 2.971], [1.983, 8.287, 2.95], [1.961, 9.712, 0.979], [7.818, 5.564, 4.974], [7.808, 6.892, 6.919], [1.928, 8.277, 6.917], [1.965, 9.688, 4.939], [3.933, 0.039, 0.959], [3.944, 1.423, 2.965], [5.884, 2.799, 2.965], [5.873, 4.144, 0.985], [3.933, 0.024, 4.967], [3.946, 1.418, 6.912], [5.851, 2.78, 6.916], [5.9, 4.141, 4.943], [3.907, 5.532, 1.004], [3.944, 6.915, 2.917], [5.855, 8.279, 2.952], [5.874, 9.667, 1.003], [3.934, 5.574, 4.902], [3.945, 6.913, 6.939], [5.904, 8.27, 6.92], [5.871, 9.627, 4.942], [7.818, 11.084, 8.886], [7.807, 1.414, 10.854], [1.951, 2.825, 10.829], [1.961, 4.214, 8.878], [7.82, 0.002, 12.833], [7.811, 1.403, 14.827], [1.991, 2.788, 14.828], [1.935, 4.2, 12.838], [0.009, 5.537, 8.852], [7.809, 6.89, 10.842], [1.986, 8.283, 10.861], [1.961, 9.699, 8.885], [7.818, 5.564, 12.844], [7.81, 6.907, 14.775], [1.93, 8.296, 14.842], [1.966, 9.692, 12.848], [3.937, 0.025, 8.853], [3.945, 1.422, 10.855], [5.883, 2.803, 10.859], [5.873, 4.16, 8.883], [3.936, 0.026, 12.86], [3.942, 1.404, 14.811], [5.847, 2.779, 14.833], [5.9, 4.135, 12.848], [3.908, 5.544, 8.905], [3.945, 6.912, 10.825], [5.853, 8.274, 10.843], [5.876, 9.64, 8.878], [3.935, 5.572, 12.807], [3.943, 6.911, 14.844], [5.902, 8.278, 14.809], [5.87, 9.628, 12.827], [0.024, -0.01, 16.81], [0.001, 1.444, 18.703], [1.967, 2.774, 18.703], [1.989, 4.16, 16.792], [7.805, 0.032, 20.634], [7.815, 1.411, 22.595], [1.97, 2.776, 22.577], [1.964, 4.16, 20.609], [7.826, 5.506, 16.725], [0.0, 6.946, 18.71], [1.995, 8.299, 18.683], [1.963, 9.68, 16.787], [0.027, 5.501, 20.615], [0.005, 6.891, 22.552], [1.968, 8.323, 22.602], [1.994, 9.727, 20.609], [3.897, 0.011, 16.76], [3.918, 1.414, 18.713], [5.871, 2.753, 18.668], [5.845, 4.134, 16.761], [3.948, 0.039, 20.628], [3.941, 1.388, 22.561], [5.868, 2.756, 22.605], [5.874, 4.142, 20.629], [3.926, 5.514, 16.798], [3.918, 6.913, 18.707], [5.841, 8.292, 18.728], [5.877, 9.657, 16.765], [3.893, 5.519, 20.609], [3.913, 6.862, 22.589], [5.867, 8.315, 22.546], [5.843, 9.718, 20.602], [0.027, 0.02, 24.544], [0.003, 1.442, 26.465], [1.967, 2.77, 26.481], [1.991, 4.14, 24.563], [7.807, 0.03, 28.396], [7.812, 1.421, 30.35], [1.967, 2.789, 30.357], [1.963, 4.164, 28.381], [7.829, 5.484, 24.546], [0.001, 6.947, 26.51], [1.992, 8.304, 26.444], [1.965, 9.693, 24.552], [0.026, 5.504, 28.417], [0.002, 6.875, 30.371], [1.965, 8.303, 30.349], [1.992, 9.724, 28.373], [3.893, 0.026, 24.538], [3.917, 1.416, 26.495], [5.871, 2.749, 26.445], [5.844, 4.119, 24.535], [3.946, 0.037, 28.408], [3.944, 1.402, 30.333], [5.871, 2.757, 30.358], [5.874, 4.149, 28.395], [3.925, 5.504, 24.568], [3.917, 6.916, 26.471], [5.843, 8.297, 26.509], [5.873, 9.684, 24.562], [3.893, 5.521, 28.377], [3.915, 6.864, 30.356], [5.87, 8.306, 30.328], [5.845, 9.717, 28.389]]}, "run_times": ["r²SCAN+rVV10 relaxation of a strained layer in VASP, 2 runs (32 atoms): 1,407 to 2,271 s each on 16 vCPUs (AMD EPYC).", "r²SCAN and HSE06 levels of a strained layer in VASP, 2 runs (32 atoms): 1,079 to 2,494 s each on 16 vCPUs (AMD EPYC, Intel Xeon).", "r²SCAN levels of a strained layer, without and with spin–orbit coupling, in VASP, 2 runs (32 atoms): 534 to 896 s each on 16 vCPUs (AMD EPYC, Intel Xeon).", "r²SCAN relaxation of the superlattice in VASP (128 atoms): 2,098 s on 60 vCPUs (AMD EPYC)."]}